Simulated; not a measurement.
{"formula": "BiIn2IrO8", "space_group": "Cmmm", "property": "band gap and magnetic moments under pressure", "method": {"name": "r²SCAN, from cells of slightly less and more volume with the shape and atoms relaxed, at 0 K", "program": "dft", "known_error": "In our tests of r²SCAN on nine mostly stiff crystals without moments, the gap's dE/d ln V was on average 1.0 eV from the measured one and its dE/dP 7 meV per GPa, though a soft crystal's error per GPa can be many times that, and those tests say nothing of a magnet's slopes."}, "notes": ["The slopes leave out spin–orbit coupling, which can change them.", "The remaining notes are on the crystal's structure and ground state.", "The magnetic orders were compared without spin–orbit coupling, which is strong on Ir, and can change which is lowest.", "r²SCAN can choose the wrong magnetic order, or give one to a crystal that really has none."], "caution": "Some of these results are doubtful; see the notes after them.", "structure": {"cell": {"a": 6.732, "b": 6.913, "c": 6.536}, "sites": [["Bi", "2a", 0, 0, 0], ["In", "4l", 0, 0.5, 0.2564], ["Ir", "2d", 0, 0, 0.5], ["O", "4g", 0.3078, 0, 0], ["O", "4h", 0.2855, 0, 0.5], ["O", "8n", 0, 0.1839, 0.2697]], "relaxed_in": "r²SCAN", "starting_structure": "a calculated one from the Alexandria database"}, "values": {"gap_slope_with_pressure_meV_per_GPa": 0.7, "gap_slope_with_log_volume_eV": -0.12, "least_direct_gap_slope_with_log_volume_eV": -0.18, "log_moment_slope_with_log_volume": 0.29, "hydrostatic_bulk_modulus_GPa": 165}, "ground_state": {"method": "r²SCAN", "program": "dft", "energy_above_hull_meV_per_atom": 8, "band_gap_eV": 0.66, "band_gap_with_spin_orbit_eV": 0.64, "magnetic_order": "antiferromagnetic"}, "notes_on_the_results": {"notes": ["With 2% less and more volume (steps of 0.02 in ln V), and the shape and atoms relaxed, in the same magnetic order, the pressure changes by +3.51 and −3.10 GPa, which is a bulk modulus of 165 GPa. Each 1% of volume changes a by 0.33%, b by 0.52% and c by 0.15%.", "The r²SCAN gap changes by +4 meV when squeezed and by −1 meV when stretched, so dE/d ln V is −0.12 eV and dE/dP is 0.7 meV per GPa. The two sides differ, so that slope is rough.", "The least direct gap changes by +6 meV when squeezed and by −2 meV when stretched, so its dE/d ln V is −0.18 eV and its dE/dP is 1.1 meV per GPa. The two sides differ, so that slope is rough.", "The integral of the spin density's size, which is 0.17 μB per atom, changes by −0.54% when squeezed and by +0.61% when stretched, so d ln m/d ln V is 0.29.", "A slope of under 1 eV in the volume is within the method's error, so even its sign is unsure.", "The remaining notes are on the crystal's structure and ground state.", "Without a U, the gap in r²SCAN of a compound with moments on an open d shell can be several times too narrow."]}, "run_times": {"this_property": ["r²SCAN relaxation in a fixed cell, 9 runs (24 atoms, 120 k-points, spin-polarised): from 24 s (2 steps) to 46 s (4 steps) on 16 vCPUs (AMD EPYC), summing to 5.5 min.", "r²SCAN single point with band energies, 3 runs (24 atoms, 120 k-points, bands at 50 k-points, spin-polarised): 26 to 27 s each on 16 vCPUs (AMD EPYC), summing to 80 s.", "Together these used 1.8 vCPU-hours."]}}